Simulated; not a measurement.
{"material": "amorphous Sb₁₂In₁₁Te₇₇", "nominal_atomic_percent": {"In": 11.0, "Sb": 12.0, "Te": 77.0}, "how_its_cells_were_made": "A learned potential (a NEP) cooled 6 melts of about 100 atoms (starting temperature 1200 K) at 0.7 to 2.1 K/ps, under 0.3 GPa, and another, PET-MAD, annealed them. VASP, in r²SCAN+rVV10 without spin, then relaxed each glass's atoms and volume at 0 K. The melts were cooled under a load, which was chosen to bring six trial glasses near their measured densities. So fast a quench leaves more disorder than a real glass has, and the composition may really crystallise or unmix.", "cell": "Number 4 of 6. One cell's values scatter about the glass's.", "atoms_in_the_cell": {"In": 11, "Sb": 13, "Te": 79}, "structure": {"method": "A learned potential's quench, last relaxed in r²SCAN+rVV10 by our DFT code.", "cubic_cell_side_angstrom": 15.389, "positions_angstrom": {"In": [[8.68, 11.12, 10.77], [5.91, 14.62, 10.66], [9.66, 8.25, 2.16], [10.8, 4.64, 10.33], [14.78, 0.47, 11.43], [2.02, 7.7, 6.13], [3.18, 3.9, 7.44], [8.92, 13.52, 7.21], [10.22, 10.88, 4.66], [14.69, 15.05, 0.08], [11.8, 0.87, 9.52]], "Sb": [[9.59, 2.86, 5.76], [3.47, 12.33, 8.33], [7.09, 0.7, 14.62], [4.52, 4.2, 13.4], [5.74, 8.95, 8.29], [0.19, 3.98, 4.76], [10.03, 0.64, 2.38], [3.06, 2.89, 1.34], [8.64, 5.96, 14.01], [11.34, 0.02, 13.38], [11.72, 8.82, 11.78], [15.32, 7.93, 12.82], [6.09, 11.61, 4.19]], "Te": [[12.68, 13.98, 11.02], [13.45, 8.11, 6.54], [6.07, 10.16, 11.24], [2.2, 2.04, 13.9], [0.94, 13.03, 14.29], [2.88, 5.55, 0.02], [11.85, 2.69, 3.28], [13.4, 4.5, 11.45], [13.73, 1.49, 5.16], [0.28, 0.41, 7.38], [8.57, 13.86, 10.05], [0.56, 5.03, 13.84], [4.44, 12.37, 11.6], [4.85, 7.55, 5.74], [14.09, 10.52, 11.81], [2.96, 9.43, 8.55], [0.89, 12.48, 9.8], [8.45, 12.98, 0.91], [0.41, 0.31, 2.57], [8.15, 8.94, 4.54], [12.25, 13.62, 0.2], [6.34, 11.58, 7.15], [9.98, 5.44, 2.1], [3.44, 10.1, 3.62], [14.25, 6.97, 10.32], [0.9, 5.52, 7.5], [8.65, 13.28, 4.35], [3.48, 8.66, 14.26], [3.47, 14.92, 14.25], [7.71, 1.69, 3.62], [8.5, 13.72, 13.61], [8.11, 8.48, 15.17], [6.34, 0.65, 6.49], [3.24, 2.79, 9.96], [5.74, 12.47, 1.07], [14.44, 13.34, 7.49], [14.07, 11.28, 15.08], [9.96, 2.11, 11.2], [2.29, 11.79, 1.4], [0.05, 9.62, 5.45], [4.33, 0.01, 8.43], [1.03, 9.41, 0.34], [11.11, 11.5, 7.32], [5.53, 6.12, 10.22], [13.74, 1.74, 13.77], [10.19, 10.83, 13.07], [9.16, 6.76, 11.24], [6.32, 1.66, 12.09], [11.5, 5.54, 14.71], [11.33, 4.75, 7.53], [2.86, 5.43, 10.9], [14.62, 9.89, 9.08], [3.66, 14.71, 1.73], [9.6, 6.9, 6.32], [14.77, 12.88, 3.25], [5.76, 5.11, 7.07], [1.95, 14.88, 10.93], [12.83, 13.85, 4.92], [9.94, 9.47, 8.84], [8.35, 5.21, 4.5], [0.12, 3.15, 1.91], [5.99, 3.39, 0.4], [5.26, 8.98, 1.75], [7.6, 2.67, 7.97], [1.75, 6.31, 3.4], [5.65, 6.12, 1.8], [14.56, 7.16, 2.47], [12.54, 8.09, 14.48], [2.5, 8.69, 11.67], [11.78, 10.03, 2.55], [14.3, 2.36, 9.29], [2.22, 12.81, 5.74], [5.8, 6.86, 13.02], [9.66, 2.0, 15.24], [4.49, 13.99, 4.71], [13.08, 6.1, 4.48], [4.2, 4.39, 3.72], [2.54, 2.28, 5.19], [10.83, 0.25, 6.99]]}}, "density": {"method": "The volume that VASP's r²SCAN+rVV10 gave after the learned potential's quench.", "known_error": "It was about 4% under the measured density in 32 chalcogenide glasses and films.", "g_per_cm3": 5.89}, "thermal_conductivity": {"method": "Calculated by the harmonic theory of Allen and Feldman, in r²SCAN+rVV10 without spin, by our plane-wave PAW DFT code. That relaxed the cell's atoms again at its volume, to 0.003 eV/Å, and found its force constants by perturbation theory, at 300 eV and Γ. They were interpolated to 4×4×4 wavevectors. The long-ranged forces of the Born charges are left out in this cell, where the filled and empty levels at that k-point, which may be a defect's, lie within 0.5 eV, and the levels there are smeared by 0.05 eV. A mode's diffusivity sums its couplings to the others by the heat flux, and we gave that sum's delta function a Gaussian's standard deviation of 0.26 meV, which is four spacings of the lower half of the modes. The modes have Bose–Einstein statistics, and the structure is frozen at every temperature. Anharmonicity, the long free paths of sound waves, any electrons' heat and a film's interfaces are left out.", "known_error": "It usually reads low, and it failed its check on changes. For about 35 chalcogenide glasses and films at room temperature, it gave a median of about 0.75 of the measured value, and 0.6 to 1.15 for eight in ten. Most bulk selenides read about 0.7, as did Ge₂Sb₂Te₅, the best-measured film, while one laboratory's films and two Te-rich glasses mostly read high. It followed the changes among bulk Ge–Ga–Se glasses, but among like tellurides it did worse than assuming none. Other temperatures are unchecked, and many such glasses soften or crystallise below 600 K.", "at_300_k_w_per_m_k": 0.159, "along_x_y_and_z_at_300_k_w_per_m_k": [0.139, 0.18, 0.159], "by_temperature_w_per_m_k": {"100 K": 0.15, "150 K": 0.155, "200 K": 0.158, "250 K": 0.159, "300 K": 0.159, "400 K": 0.16, "500 K": 0.16, "600 K": 0.16}}, "notes_on_the_results": {"remarks": ["1 of the 6 melts showed Bragg peaks at first, and ended amorphous only when cooled again, faster."]}, "run_times": ["r²SCAN+rVV10 relaxation, perturbation theory and Allen–Feldman sums in our DFT code (103 atoms): 3,679 s on 16 vCPUs (AMD EPYC)."]}